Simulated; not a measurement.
{"formula": "FeHfF6", "space_group": "Immm", "property": "relaxed structure and formation energy", "method": {"name": "r²SCAN+U (U = 2.5 eV on Fe)", "program": "dft", "known_error": "On oxides and halides with a U in our tests, it missed measured formation enthalpies by 0.03 eV per atom and volumes by 1% on average. Its competing phases and elements may have used one too. Put on one zero, their energies agreed within 0.13 meV per atom in nine of ten, but about one magnetic run in fifty ended in another state."}, "notes": ["A learned potential took the relaxation's first steps, and DFT finished it. No distortion of lower symmetry was looked for, except any that an order of spins or orbitals brings, so the crystal may be unstable against one.", "The values with spin–orbit coupling rest on a further run, with no atom moved and the spins started along c. All the others leave it out.", "The hull is built from a list of measured and predicted phases of these elements, in the same method. Most of those were relaxed by a learned potential and then loosely by DFT, which in a few left the potential's cell as it was.", "The energies of the metals with a U, and of O₂, F₂ and Cl₂, each have a shift that is fitted to measured formation enthalpies.", "In our tests on fluorides of Cr and Co, the method favoured the metal's higher valence by about 0.2 eV per metal atom, which bears on the energy above the hull.", "A label such as F1 counts that element's sites, in the structure's order.", "The formation energy is relative to Fe's fitted energy, hcp Hf and F₂'s fitted energy.", "Its gap is called direct or indirect in the zone of the magnetic cell, which is twice as large as the crystal's primitive cell and folds its bands.", "In our tests on five chlorides and bromides, the gap in r²SCAN with a U was up to 1.5 eV too narrow. We have tested no fluoride, whose gap may be several eV too narrow.", "r²SCAN+U can choose the wrong magnetic order, or give one to a crystal that really has none.", "With a U, an order of the d orbitals can distort a crystal far more than it really does."], "caution": "Some of these results are doubtful; see the notes after them.", "structure": {"cell": {"a": 5.663, "b": 5.811, "c": 8.167}, "sites": [["Fe", "2a", 0, 0, 0], ["Hf", "2c", 0.5, 0.5, 0], ["F", "4i", 0, 0, 0.2558], ["F", "8n", 0.2501, 0.2562, 0]], "relaxed_in": "r²SCAN+U (U = 2.5 eV on Fe)", "before_relaxation": {"source": "a calculated one from the Materials Cloud three-dimensional crystals database, as copied in the data set Massive Atomic Diversity", "space_group": "Fm-3m", "cell": {"a": 8.068}, "sites": [["Fe", "4a", 0, 0, 0], ["Hf", "4b", 0.5, 0.5, 0.5], ["F", "24e", 0.2531, 0, 0]]}}, "values": {"formation_energy_eV_per_atom": -3.492, "energy_above_hull_meV_per_atom": 17, "band_gap_eV": 3.31, "gap_is_direct": false, "least_direct_gap_eV": 3.34, "density_g_per_cm3": 4.3, "volume_Å3_per_atom": 16.8, "magnetic_order": "antiferromagnetic", "kind_of_order_is_decided_in_this_method": true, "net_moment_μB_per_formula_unit": 0.0, "formation_energy_with_spin_orbit_eV_per_atom": -3.49, "band_gap_with_spin_orbit_eV": 3.3, "dimensions_of_bonding": 3, "is_polar": false, "nearest_neighbours_Å": {"Hf–F": 1.99, "Fe–F": 2.05}, "neighbours": {"Fe": "6 F (4 at 2.05 and 2 at 2.09 Å) [FeF₆ octahedron]", "Hf": "6 F (2 at 1.99 and 4 at 2.00 Å) [HfF₆ octahedron]", "F1": "1 Hf at 1.99 Å and 1 Fe at 2.09 Å (Hf–F–Fe 180°)", "F2": "1 Hf at 2.00 Å and 1 Fe at 2.05 Å (Hf–F–Fe 179°)"}, "lowest_mixture_of_other_formulas": [{"formula": "HfF4", "space_group": "P4_2/m", "share_of_atoms": 0.625, "formation_energy_eV_per_atom": -4.093, "structure_is_by_analogy": true}, {"formula": "FeF2", "space_group": "P4_2/mnm", "share_of_atoms": 0.375, "formation_energy_eV_per_atom": -2.537, "structure_is_from": "the Materials Project"}], "energy_above_that_mixture_meV_per_atom": 17}, "notes_on_the_results": {"notes": ["The crystal's relaxation began in space group Fm-3m with 8 atoms in the primitive cell, and didn't keep that symmetry.", "Through its 6 F, Fe shares corners with 6 Hf. Through its 6 F, Hf shares corners with 6 Fe.", "The HfF₄ in the mixture lies 6 meV per atom below a measured form, which is in space group C2/c (COD 1539700).", "Another structure of this formula, one built by analogy with a form of FeZrF₆, in space group C2/m, is level with the crystal, and has nearly the same volume.", "Occupations of the d shells' natural orbitals, out of 1 for each spin, with U = 2.5 eV on Fe: Fe, majority 1.00 × 3, 0.99 × 2 and minority 0.99, 0.07, 0.06, 0.02 × 2.", "The electrons with a U may settle in several states, and this is the lowest that a search found in this cell. The orbitals with a U have less symmetry than the starting structure, and the atoms were free to follow."]}, "run_times": {"relaxation_and_ground_state": ["r²SCAN+U single point, 2 runs (8 atoms, 4×4×4 k-mesh, spin-polarised): 8 to 14 s each on 4 vCPUs (AMD EPYC).", "r²SCAN+U search for the lowest filling of the orbitals, 3 runs (spin-polarised, light settings): from 10 s (16 atoms, 15 k-points) to 37 s (8 atoms, 16 k-points) on 4 vCPUs (AMD EPYC), summing to 83 s.", "r²SCAN+U single point, 14 runs: from 4 s (8 atoms, 4×4×4 k-mesh, light settings) to 17 s (16 atoms, 32 k-points, spin-polarised, light settings) on 4 vCPUs (AMD EPYC), summing to 2.5 min.", "r²SCAN+U relaxation, 3 runs (8 atoms, 4×4×4 k-mesh, spin-polarised): from 11 s (2 steps) to 21 s (6 steps) on 4 vCPUs (AMD EPYC), summing to 48 s.", "r²SCAN+U relaxation, 3 runs (spin-polarised, 2 steps): from 11 s (8 atoms, 300 k-points) to 28 s (16 atoms, 192 k-points) on 16 vCPUs (AMD EPYC), summing to 51 s.", "r²SCAN+U single point with band energies, 2 runs (16 atoms, 192 k-points, spin-polarised): 20 s (bands at 18 k-points) and 24 s (bands at 80 k-points) on 16 vCPUs (AMD EPYC).", "r²SCAN+U single point with band energies (16 atoms, 24 k-points, bands at 11 k-points, spin-polarised): 16 s on 4 vCPUs (AMD EPYC).", "r²SCAN+U+SOC single point with band energies (16 atoms, 24 k-points, bands at 11 k-points): 59 s on 16 vCPUs (AMD EPYC).", "Together these used 62 vCPU-minutes."]}}